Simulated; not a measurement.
{"formula": "BaYAgTe2Se", "space_group": "Cmcm", "property": "Bader charges", "method": {"name": "r²SCAN+rVV10, with Bader's analysis of the density", "program": "our DFT code", "known_error": "In our tests on over 100 crystals, our DFT code's and VASP's mean charges of an element differed by 0.01 e in the median, and by about 0.3 e at most, in perchlorates, where our DFT code's match a calculation with all the electrons."}, "notes": ["A Bader charge is not an oxidation state: in a salt it's usually smaller, and in an alloy it also counts how the atoms share the space.", "Our own script averages the atoms' charges, and gives any maximum of the density on a bond between two like atoms of a non-metal or metalloid to those atoms.", "The values leave out spin–orbit coupling.", "The remaining notes are on the crystal's structure and ground state.", "r²SCAN+rVV10 puts Cu's and Ag's filled d levels too high, so such a compound's gap is typically 0.6 to 1.1 eV too narrow, and can close.", "With spin–orbit coupling a gap in r²SCAN+rVV10 is usually too narrow, so it needn't be nearer the real one than the gap without."], "structure": {"cell": {"a": 4.451, "b": 14.774, "c": 10.949}, "sites": [["Ag", "4c", 0, 0.4733, 0.25], ["Ba", "4c", 0, 0.7381, 0.25], ["Y", "4a", 0, 0, 0], ["Te", "8f", 0, 0.3583, 0.0508], ["Se", "4c", 0, 0.0732, 0.25]], "relaxed_in": "r²SCAN+rVV10", "starting_structure": "a calculated one from the Open Quantum Materials Database"}, "values": {"mean_charges_e": {"Ag": 0.07, "Ba": 1.43, "Y": 1.9, "Te": -1.13, "Se": -1.15}, "mean_basin_volumes_Å3": {"Ag": 21.4, "Ba": 27.6, "Y": 16.1, "Te": 41.7, "Se": 31.4}}, "ground_state": {"method": "r²SCAN+rVV10", "program": "our DFT code", "energy_above_hull_meV_per_atom": 8, "magnetic_order": "none"}, "run_times": {"this_property": ["Our DFT code, r²SCAN+rVV10 single point with Bader charges (12 atoms, 120 k-points): 34 s on 4 vCPUs (AMD EPYC)."]}}